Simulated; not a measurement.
{"subject": "GaAlAs₂ with Zn on 12.5% of the Ga sites (1.4×10²¹ cm⁻³)", "series": ["Dopants on 12.5% of the Ga sites of GaAlAs₂ (1.4×10²¹ cm⁻³)", "Zn on Ga in GaAlAs₂"], "host": {"name": "GaAlAs₂", "space_group": "P-4m2", "conventional_vectors_ang": {"a": [0.0, -4.014, 0.0], "b": [4.014, 0.0, 0.0], "c": [0.0, 0.0, 5.669]}, "about": "Its lattice was relaxed beforehand in our DFT code, with r²SCAN. It's an ordered model of an alloy whose real crystals are usually disordered.", "conduction_edge_at": "R", "valence_edge_at": "Γ"}, "cell": {"about": "One neutral dopant in a periodic cell with the undoped lattice, so the dopants form an ordered array, all of them substitutional, with no pairs, clusters or compensating defects. It doesn't show whether so much can be dissolved, or how much of it would be active in a real sample. In particular, one neutral dopant can't form a negative DX centre by taking another's electron.", "formula": "Ga7Al8As16Zn", "nearest_dopants_apart_ang": 9.8, "vectors_ang": [[0.0, 8.028, 5.669], [8.028, 0.0, -5.669], [-8.028, 0.0, -5.669]]}, "structure": {"method": "r²SCAN in VASP 6.6.1 (our patched build), on a k-mesh of 3×3×3, through Γ, with our own optimiser. PBEsol first relaxed 6 starts with no symmetry in a cell of 64 atoms: the dopant on its site, with its neighbours moved out or in, with a bond broken in either of two ways, and shaken. r²SCAN then relaxed the lowest few there, each with the symmetry that it nearly had, and the best once more with no symmetry and a bond stretched. The lowest, and up to three others that might be lower at this concentration, were then relaxed in this cell. A form with less symmetry is taken only if it's lower by about 0.03 eV. In r²SCAN, a dopant whose valence differs from the replaced atom's began with a moment, and unless one is given lost it, or was lower without it. A hybrid's own relaxation, which wasn't run, might trap a carrier that this leaves free.", "site": "Ga site, beside 4 As", "point_group": "-42m", "keeps_the_site's_symmetry": true, "dopant's_move_ang": 0.0, "bonds_ang": ["As 2.449", "As 2.449", "As 2.449", "As 2.449"], "the_replaced_atom's_bonds_ang": ["As 2.460", "As 2.460", "As 2.460", "As 2.460"], "atoms_near_the_dopant_ang": ["Zn 0.000 0.000 0.000", "As 0.000 1.999 1.415", "As -1.999 0.000 -1.415", "As 1.999 0.000 -1.415", "As 0.000 -1.999 1.415", "Al 1.989 2.016 2.828", "Al -2.016 1.989 -2.828", "Al 2.016 1.989 -2.828", "Al -1.989 2.016 2.828", "Al -2.016 -1.989 -2.828", "Al 2.016 -1.989 -2.828", "Al -1.989 -2.016 2.828", "Al 1.989 -2.016 2.828", "Ga 4.004 0.000 -0.021", "Ga -4.004 0.000 -0.021", "Ga 0.000 4.004 0.021", "Ga 0.000 -4.004 0.021"]}, "lattice_strain": {"method": "r²SCAN in VASP 6.6.1 (our patched build): the doped cell's stress, less the undoped cell's and corrected for the plane waves' cutoff and the forces left on its atoms, over the host's stiffness. This is the strain that would free the cell, to first order, averaged over the dopant's orientations. It includes the free carriers' own effect. The bands below are at the undoped lattice, and the gap's further change is the undoped host's under this strain, in r²SCAN.", "known_error": "Against measured lattices, for 17 dopants in Si, Ge, diamond, GaAs, GaSb and two oxides, the median error in the strain over the dopants' density was 0.25 Å³, or 9%, with every sign right, which passed our check. In those oxides, Nb's in SrTiO₃ was 1% too large, and Sn's in In₂O₃ 37% too small. It has no layered host.", "mean_linear_strain_percent": -0.043, "by_axis_percent": {"across c": -0.049, "along c": -0.031}, "linear_strain_over_the_dopants'_density_ang3": -0.32, "gap's_further_change_eV": 0.004}, "bands": {"method": "Each method is a self-consistent run in VASP 6.6.1 (our patched build) on the structure above, with a Gaussian smearing of 0.08 eV and no spin–orbit coupling. Our own script unfolds its orbitals by projecting them on the host's Bloch states. A doped cell's band edge is where most of the weight of the host's edge state has gone, so the dopant's own states may lie in the gap beyond it. Where the dopant splits degenerate states, an edge or valley is the mean of those that fold onto one k-point of the cell. Changes are from the same cell with no dopant, and an edge's own shift is against the mean potential at the cores of the host's atoms beyond the dopant's neighbours. A share on an atom is that of the weight within all the atoms' spheres. Carriers count as free where over half of their orbital (or 35%, if that gives a whole number of them) lies on the host's few states nearest the edge, or nearly all on its nearest dozen, and the edge itself holds some. Two filled orbitals that share one such state evenly count as one. The plane waves reach 430 eV, with the PAW files Al_GW, As_GW, Ga_d_GW and Zn_GW. The undoped host's Fermi surface for that many carriers comes from fine k-meshes of its primitive cell, in the same method, at 0 K, and gives the rigid bands' values. The unfolded band's shift and slope at 4 pairs of k-points then give the values with the dopant, and those with the same carriers in a uniform background in its place. Those points lie away from the array's Bragg planes, on HSE06's surface for the nearest of 0.5, 1, 2 or 3 carriers in the cell. An ordered array also slows an orbital just by mixing in the host's states that it folds nearby, as a random alloy wouldn't. So the slope is divided by that which the same mixture of up to 14 of the nearest would have in the rigid bands. The Fermi level and the edges keep the array's repulsion between those states, except among nearly level ones, whose mean is taken. The optical mass is ne²/ε₀ωp², with ωp unscreened, so a measured plasma edge lies lower by about √ε∞. It has no enhancement by phonons. None of these functionals has the carriers' dynamical screening, which narrows a real doped crystal's gap, and only the hybrid has part of their exchange. The absorption edge is the lowest vertical transition that the carriers don't block, whether or not it's allowed, with no excitons or band tails. The band that holds no carriers is taken to shift as its edge does. The array folds host states near the valence edge onto each other, and the dopant's self-consistent potential mixes them. The scattering potential is the root-mean-square matrix element between those that first become nearly level, about 0.23 eV from the edge and 0.78 Å⁻¹ apart, times the cell's volume. Where a second band is nearly level at the same wavevector, the mean includes the element with it too, which may be zero by symmetry. In the Born approximation the rate of scattering between them goes as its square. It isn't a mobility, and says nothing of scattering between other states. It's left out where the dopant mixes them strongly with further levels.", "known_error": "The masses missed our check against measured plasma energies: for 10 pairs of host and dopant, HSE06's median error was 32%, and the meta-GGAs' 19 to 34%. In HSE06, Mo in In₂O₃ got no mass, and counts as a miss. P in Ge was within 1%, Sn in In₂O₃ about 10% too light, C in GaAs 45% too heavy, and Nb in SrTiO₃ 65% too light. Two labs' masses for Al in ZnO themselves differ by a factor of 1.8. The rise of the absorption edge, or of the Fermi level over the valence edge, missed our check: for 10 donors in oxides and GaN, HSE06's was always above the measured one, by a median of 0.24 eV, or 82%, and the meta-GGAs' by 0.23 to 0.29 eV. It had the right order in 39 of the 41 pairs of one lab's samples that differ by over 0.05 eV. The gap's narrowing by carriers missed our check: for Si in β-Ga₂O₃ and Zn in GaAs, HSE06 gave only about 12% of that inferred from measurements, and the meta-GGAs about 5%. In our tests on F in ZnO and Al in Si, a cutoff of 620 eV with finer grids moved the meta-GGAs' change of gap, Fermi level and mass by at most 1%. For Al in 54 atoms of Si, a finer k-mesh moved HSE06's by 3%, 1% and under 1%. The array's shape matters. For 147 dopants in two shapes of cell, scaled to one concentration, r²SCAN's change of gap differed by a median of 0.012 eV (28% of it), and for one in ten by over 0.04 eV, or more than its own size. Between two shapes of cell, for 120 donors and acceptors in r²SCAN, the dopant's effect on the Fermi level differed by a median of 0.006 eV (2% of its depth), and for one in ten by over 0.04 eV (9%). Its effect on the mass differed by under 4% of the mass for nine in ten.", "HSE06, a screened hybrid": {"k_mesh": "2×2×2, shifted off Γ", "spin": "It was run without spin.", "outcome": "Each dopant gives 1 free hole to the host's valence band, or 1.4×10²¹ cm⁻³.", "undoped_gap_eV": 1.824, "gap_change_eV": 0.028, "conduction_edge": {"shift_eV": 0.166, "weight_kept_percent": 96, "on_the_dopant_percent": 3.2, "split_between": [{"shift_eV": 0.053, "weight_percent": 50}, {"shift_eV": 0.288, "weight_percent": 46}]}, "valence_edge": {"shift_eV": 0.138, "weight_kept_percent": 97, "on_the_dopant_percent": 3.0}, "next_valleys": [{"band": "conduction", "at": "Γ", "from_the_edge_when_undoped_eV": 0.049, "change_eV": -0.008}, {"band": "conduction", "at": "0.94 of the way from Γ to M", "from_the_edge_when_undoped_eV": 0.254, "change_eV": -0.054}], "free_holes": {"with_the_dopant": {"fermi_level_below_the_valence_edge_eV": 0.273, "fermi_level_below_the_conduction_edge_eV": 2.126, "optical_mass_in_electron_masses": 0.491, "unscreened_plasma_energy_eV": 1.96}, "undoped_in_a_uniform_background": {"gap_change_eV": -0.009, "fermi_level_below_the_valence_edge_eV": 0.297, "absorption_edge's_rise_eV": 0.36, "optical_mass_in_electron_masses": 0.491, "unscreened_plasma_energy_eV": 1.96}, "undoped_with_rigid_bands": {"fermi_level_below_the_valence_edge_eV": 0.292, "absorption_edge's_rise_eV": 0.373, "optical_mass_in_electron_masses": 0.491, "optical_mass_by_axis": {"across c": 0.491, "along c": 0.49}, "unscreened_plasma_energy_eV": 1.96, "states_at_the_fermi_level_per_eV_cm3": 7.4e+21}}, "band_at_the_fermi_surface": {"slope_over_the_undoped_band's": 1.0, "at_each_pair_of_k_points": [0.99, 1.0, 0.99, 1.0], "with_only_the_seven_nearest_put_down_to_the_array": 0.99, "with_the_array's_own_slowing": 0.95, "weight_kept_percent": 87, "on_the_dopant_percent": 4.1, "mostly_in_its_shell": "p", "on_the_replaced_atom_when_undoped_percent": 1.9}, "scattering_potential_for_holes_eV_ang3": 61.0, "notes": ["It's given no absorption edge with the dopant, since the conduction band wasn't followed at that transition's k-point."]}, "r²SCAN, a meta-GGA": {"k_mesh": "6×6×6, shifted off Γ", "spin": "It was run without spin.", "outcome": "Each dopant gives 1 free hole to the host's valence band, or 1.4×10²¹ cm⁻³.", "undoped_gap_eV": 1.448, "gap_change_eV": 0.041, "conduction_edge": {"shift_eV": 0.176, "weight_kept_percent": 96, "on_the_dopant_percent": 3.0, "split_between": [{"shift_eV": 0.07, "weight_percent": 50}, {"shift_eV": 0.291, "weight_percent": 46}]}, "valence_edge": {"shift_eV": 0.134, "weight_kept_percent": 96, "on_the_dopant_percent": 3.6}, "next_valleys": [{"band": "conduction", "at": "Γ", "from_the_edge_when_undoped_eV": 0.074, "change_eV": -0.004}, {"band": "conduction", "at": "0.94 of the way from Γ to M", "from_the_edge_when_undoped_eV": 0.303, "change_eV": -0.048}], "free_holes": {"with_the_dopant": {"fermi_level_below_the_valence_edge_eV": 0.263, "fermi_level_below_the_conduction_edge_eV": 1.752, "optical_mass_in_electron_masses": 0.513, "unscreened_plasma_energy_eV": 1.92}, "undoped_in_a_uniform_background": {"gap_change_eV": 0.026, "fermi_level_below_the_valence_edge_eV": 0.285, "absorption_edge's_rise_eV": 0.4, "optical_mass_in_electron_masses": 0.511, "unscreened_plasma_energy_eV": 1.92}, "undoped_with_rigid_bands": {"fermi_level_below_the_valence_edge_eV": 0.287, "absorption_edge's_rise_eV": 0.383, "optical_mass_in_electron_masses": 0.506, "optical_mass_by_axis": {"across c": 0.506, "along c": 0.507}, "unscreened_plasma_energy_eV": 1.93, "states_at_the_fermi_level_per_eV_cm3": 7.6e+21}, "rigid_bands'_change_with_spin_orbit_coupling": {"fermi_level's_depth_eV": 0.094, "optical_mass_percent": 19}}, "band_at_the_fermi_surface": {"slope_over_the_undoped_band's": 0.99, "at_each_pair_of_k_points": [0.98, 0.99, 0.98, 0.99], "with_only_the_seven_nearest_put_down_to_the_array": 0.98, "with_the_array's_own_slowing": 0.93, "weight_kept_percent": 85, "on_the_dopant_percent": 5.0, "mostly_in_its_shell": "p", "on_the_replaced_atom_when_undoped_percent": 1.9}, "scattering_potential_for_holes_eV_ang3": 63.0, "notes": ["It's given no absorption edge with the dopant, since the conduction band wasn't followed at that transition's k-point."]}, "TASK, a meta-GGA made for band gaps": {"k_mesh": "6×6×6, shifted off Γ", "spin": "It was run without spin.", "outcome": "Each dopant gives 1 free hole to the host's valence band, or 1.4×10²¹ cm⁻³.", "undoped_gap_eV": 1.993, "gap_change_eV": 0.038, "conduction_edge": {"shift_eV": 0.189, "weight_kept_percent": 95, "on_the_dopant_percent": 2.5, "split_between": [{"shift_eV": 0.082, "weight_percent": 50}, {"shift_eV": 0.307, "weight_percent": 45}]}, "valence_edge": {"shift_eV": 0.151, "weight_kept_percent": 96, "on_the_dopant_percent": 3.8}, "next_valleys": [{"band": "conduction", "at": "Γ", "from_the_edge_when_undoped_eV": 0.159, "change_eV": 0.001}, {"band": "conduction", "at": "0.94 of the way from Γ to M", "from_the_edge_when_undoped_eV": 0.352, "change_eV": -0.051}], "free_holes": {"with_the_dopant": {"fermi_level_below_the_valence_edge_eV": 0.269, "fermi_level_below_the_conduction_edge_eV": 2.299, "optical_mass_in_electron_masses": 0.507, "unscreened_plasma_energy_eV": 1.93}, "undoped_in_a_uniform_background": {"gap_change_eV": 0.029, "fermi_level_below_the_valence_edge_eV": 0.294, "optical_mass_in_electron_masses": 0.503, "unscreened_plasma_energy_eV": 1.94}, "undoped_with_rigid_bands": {"fermi_level_below_the_valence_edge_eV": 0.296, "optical_mass_in_electron_masses": 0.499, "optical_mass_by_axis": {"across c": 0.499, "along c": 0.499}, "unscreened_plasma_energy_eV": 1.94, "states_at_the_fermi_level_per_eV_cm3": 7.4e+21}}, "band_at_the_fermi_surface": {"slope_over_the_undoped_band's": 0.98, "at_each_pair_of_k_points": [0.98, 0.99, 0.98, 0.99], "with_only_the_seven_nearest_put_down_to_the_array": 0.98, "with_the_array's_own_slowing": 0.93, "weight_kept_percent": 84, "on_the_dopant_percent": 5.2, "mostly_in_its_shell": "p", "on_the_replaced_atom_when_undoped_percent": 1.8}, "scattering_potential_for_holes_eV_ang3": 69.0}, "LAK, a meta-GGA made for gaps and bonding": {"k_mesh": "6×6×6, shifted off Γ", "spin": "It was run without spin.", "outcome": "Each dopant gives 1 free hole to the host's valence band, or 1.4×10²¹ cm⁻³.", "undoped_gap_eV": 1.808, "gap_change_eV": 0.024, "conduction_edge": {"shift_eV": 0.172, "weight_kept_percent": 95, "on_the_dopant_percent": 2.8, "split_between": [{"shift_eV": 0.069, "weight_percent": 50}, {"shift_eV": 0.286, "weight_percent": 45}]}, "valence_edge": {"shift_eV": 0.148, "weight_kept_percent": 96, "on_the_dopant_percent": 4.1}, "next_valleys": [{"band": "conduction", "at": "Γ", "from_the_edge_when_undoped_eV": 0.142, "change_eV": 0.001}, {"band": "conduction", "at": "0.94 of the way from Γ to M", "from_the_edge_when_undoped_eV": 0.247, "change_eV": -0.043}], "free_holes": {"with_the_dopant": {"fermi_level_below_the_valence_edge_eV": 0.258, "fermi_level_below_the_conduction_edge_eV": 2.091, "optical_mass_in_electron_masses": 0.529, "unscreened_plasma_energy_eV": 1.89}, "undoped_in_a_uniform_background": {"gap_change_eV": 0.018, "fermi_level_below_the_valence_edge_eV": 0.284, "absorption_edge's_rise_eV": 0.333, "optical_mass_in_electron_masses": 0.526, "unscreened_plasma_energy_eV": 1.89}, "undoped_with_rigid_bands": {"fermi_level_below_the_valence_edge_eV": 0.285, "absorption_edge's_rise_eV": 0.323, "optical_mass_in_electron_masses": 0.522, "optical_mass_by_axis": {"across c": 0.521, "along c": 0.524}, "unscreened_plasma_energy_eV": 1.9, "states_at_the_fermi_level_per_eV_cm3": 7.7e+21}}, "band_at_the_fermi_surface": {"slope_over_the_undoped_band's": 0.99, "at_each_pair_of_k_points": [0.98, 0.99, 0.98, 0.99], "with_only_the_seven_nearest_put_down_to_the_array": 0.98, "with_the_array's_own_slowing": 0.92, "weight_kept_percent": 83, "on_the_dopant_percent": 5.6, "mostly_in_its_shell": "p", "on_the_replaced_atom_when_undoped_percent": 2.0}, "scattering_potential_for_holes_eV_ang3": 68.0, "notes": ["It's given no absorption edge with the dopant, since the conduction band wasn't followed at that transition's k-point."]}, "agreement": "The methods agree on the number of free carriers. At the undoped lattice the gap widens in HSE06, r²SCAN, TASK and LAK. Against the rigid bands', the optical mass changes by no more than 8% in HSE06, r²SCAN, TASK and LAK."}, "repeat_in_a_second_code": {"method": "This case was drawn to be run in PBEsol in both VASP and Quantum ESPRESSO 7.5 (PseudoDojo's norm-conserving potentials, at 90 Ry), on the same structure and k-points. That tests the programs and potentials, and not the functional or our unfolding, since both take VASP's weights. Nor are these strains predictions, as the atoms aren't at rest in PBEsol.", "gap_change_eV": {"VASP": 0.047, "Quantum ESPRESSO": 0.047, "difference_percent": 0}, "valence_band's_slope_over_the_undoped_one's": {"VASP": 0.989, "Quantum ESPRESSO": 0.989, "difference_percent": 0}, "scattering_potential_for_holes_eV_ang3": {"VASP": 59, "Quantum ESPRESSO": 59, "difference_percent": 0}, "linear_strain_over_the_dopants'_density_ang3": {"VASP": -0.59, "Quantum ESPRESSO": -0.58, "difference_percent": 2}}, "run_times": ["PBEsol bands of the doped cell in Quantum ESPRESSO (32 atoms): 408 s on 32 vCPUs (AMD EPYC).", "PBEsol bands of the undoped cell in Quantum ESPRESSO (32 atoms): 601 s on 32 vCPUs (AMD EPYC)."]}